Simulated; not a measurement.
{"formula": "Li2NpPuF8", "space_group": "I-4", "property": "electric field gradients and quadrupole couplings", "method": {"name": "r²SCAN+U (U = 1 eV on Np and 1 eV on Pu)", "program": "dft", "known_error": "In our tests on 74 crystals, none a known magnet or with a U, 83 quadrupole couplings lay typically 10% from the measured ones, but small ones can be far off, and in four salts with nearly degenerate d orbitals Fe's Mössbauer splittings were mostly 1.6 to 3 times too large."}, "notes": ["The gradients are for atoms at rest. Vzz is the tensor's principal value of largest size. A coupling is the size of eQVzz/h, for the isotope's tabulated quadrupole moment Q (Stone, IAEA, INDC(NDS)-0833, 2021). A site's number counts its element's sites in the structure's order.", "Spin–orbit coupling is left out, which can move the gradients at and beside Np and Pu. In our tests it moved some heavy elements' by next to nothing, and Bi's in Bi₂Se₃ by over half.", "The remaining notes are on the crystal's structure and ground state.", "The ground state's moments on neptunium and plutonium are the spins alone, without the orbital moments that spin–orbit coupling brings. The real moments on neptunium and plutonium, and their order, may be quite different, or they may vanish.", "With spin–orbit coupling a gap in r²SCAN+U is usually too narrow, so it needn't be nearer the real one than the gap without.", "r²SCAN+U can choose the wrong magnetic order, or give one to a crystal that really has none."], "caution": "The crystal's structure or ground state is in some doubt; see the notes after the results.", "values": {"sites": {"Li1": {"Vzz_1e21_V_per_m2": 0.063, "asymmetry": 0.23, "Vzz_axis": "along c", "isotope": "7Li", "quadrupole_coupling_size_MHz": 0.061, "highest_NQR_line_MHz": 0.031}, "Li2": {"Vzz_1e21_V_per_m2": 0.078, "asymmetry": 0.31, "Vzz_axis": "along c", "isotope": "7Li", "quadrupole_coupling_size_MHz": 0.076, "highest_NQR_line_MHz": 0.039}, "Np": {"Vzz_1e21_V_per_m2": null}, "Pu": {"Vzz_1e21_V_per_m2": null}, "F1": {"Vzz_1e21_V_per_m2": -3.15, "asymmetry": 0.06}, "F2": {"Vzz_1e21_V_per_m2": -3.21, "asymmetry": 0.26}}}, "structure": {"cell": {"a": 5.283, "c": 11.477}, "sites": [["Li", "2a", 0, 0, 0], ["Li", "2c", 0, 0.5, 0.25], ["Np", "2b", 0, 0, 0.5], ["Pu", "2d", 0, 0.5, 0.75], ["F", "8g", 0.158, 0.2297, 0.3315], ["F", "8g", 0.1555, 0.7304, 0.9173]], "relaxed_in": "r²SCAN+U (U = 1 eV on Np and 1 eV on Pu)", "starting_structure": "a calculated one from the Alexandria database"}, "ground_state": {"method": "r²SCAN+U", "program": "dft", "energy_above_hull_meV_per_atom": 51, "magnetic_order": "ferrimagnetic"}, "notes_on_the_results": {"notes": ["In 10²¹ V/m², Vzz comes out as −20.1 (asymmetry 0.14) at Np and −18.3 (asymmetry 0.45) at Pu. That isn't given as a value, since the f shell may be partly filled, and this calculation can't be relied on for which of its orbitals are filled.", "The gradients are those of the magnetic state, whose order, uneven filling of the orbitals or slight distortion can give a site a gradient or an asymmetry that the structure's symmetry forbids. Where it makes a site's atoms differ, the largest is given. Vzz runs from −3.15 to −2.94 at F1 and from −3.21 to −2.64 at F2. An NQR line leaves out the hyperfine field of that order, which would split it.", "The remaining notes are on the crystal's structure and ground state.", "An order of the f orbitals strains the crystal by up to 0.4% and shifts atoms by up to 0.03 Å, which is averaged out in the structure that is given.", "The electrons with a U may settle in several states, and this is the lowest that a search found in this cell."]}, "run_times": {"this_property": ["r²SCAN+U single point with electric field gradients (12 atoms, 288 k-points, spin-polarised): 1.8 min on 16 vCPUs (Intel Xeon)."]}}